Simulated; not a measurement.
{"formula": "TlSbP2Se6", "space_group": "P2_1", "property": "Bader charges", "method": {"name": "r²SCAN+rVV10, with Bader's analysis of the density", "program": "our DFT code", "known_error": "In our tests on over 100 crystals, our DFT code's and VASP's mean charges of an element differed by 0.01 e in the median, and by about 0.3 e at most, in perchlorates, where our DFT code's match a calculation with all the electrons."}, "notes": ["Sites are numbered by element in the order of the structure's list, and are given only where an element's atoms differ by 0.05 e or more.", "A Bader charge is not an oxidation state: in a salt it's usually smaller, and in an alloy it also counts how the atoms share the space.", "Our own script averages the atoms' charges, and gives any maximum of the density on a bond between two like atoms of a non-metal or metalloid to those atoms.", "The values leave out spin–orbit coupling.", "The remaining notes are on the crystal's structure and ground state.", "The gap in r²SCAN+rVV10 is typically 20 to 30% too narrow, by our tests."], "structure": {"cell": {"a": 6.867, "b": 7.917, "c": 9.946, "beta": 90.57}, "sites": [["Tl", "2a", 0.1873, 0, 0.0028], ["Sb", "2a", 0.3176, 0.7172, 0.4847], ["P", "2a", 0.1943, 0.2945, 0.3213], ["P", "2a", 0.3017, 0.5068, 0.1902], ["Se", "2a", 0.0768, 0.7011, 0.7634], ["Se", "2a", 0.086, 0.7041, 0.2254], ["Se", "2a", 0.1533, 0.4147, 0.5238], ["Se", "2a", 0.3394, 0.4115, 0.9924], ["Se", "2a", 0.4214, 0.0967, 0.3208], ["Se", "2a", 0.4315, 0.0873, 0.6967]], "relaxed_in": "r²SCAN+rVV10", "starting_structure": "a calculated one from the Materials Project"}, "values": {"mean_charges_e": {"Tl": 0.61, "Sb": 1.05, "P": 0.41, "Se": -0.41}, "charges_of_unlike_sites_e": {"P1": 0.38, "P2": 0.44, "Se1": -0.41, "Se2": -0.44, "Se3": -0.39, "Se4": -0.42, "Se5": -0.42, "Se6": -0.4}, "mean_basin_volumes_Å3": {"Tl": 29.8, "Sb": 23.7, "P": 14.9, "Se": 31.2}}, "ground_state": {"method": "r²SCAN+rVV10", "program": "our DFT code", "energy_above_hull_meV_per_atom": 0, "magnetic_order": "none"}, "run_times": {"this_property": ["Our DFT code, r²SCAN+rVV10 single point with Bader charges (20 atoms, 72 k-points): 37 s on 16 vCPUs (AMD EPYC)."]}}